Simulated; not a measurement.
{"formula": "Mn3Ga2O8", "space_group": "C2/m", "property": "Raman spectrum", "method": {"name": "harmonic modes at Γ, from force constants by displacements in r²SCAN+U, and Raman tensors by perturbation theory in PBEsol, with Placzek's formula for a powder's areas at 532 nm and 300 K, off resonance", "program": "The DFT code, with our own scripts for the modes, their symmetries and their areas", "known_error": "In our tests on 11 magnets with a gap, ten of them with a U, half of 62 measured Raman lines were met within 1.2%, and nine in ten within 3.8%."}, "notes": ["Strongest means of largest area. Widths aren't calculated, and a narrow line may stand taller.", "At third order the DFT code takes a magnet only in a GGA without a U, whose gap is usually far too narrow, and the response may then be several times too large. So the lines' areas, the permittivity and any longitudinal frequency are unsettled, and nothing that rests on them counts as a value.", "Only a few kinds of bond are examined in naming a mode's motion, so it may also stretch others.", "The magnetic order has less symmetry than the atoms, and the modes are averaged over its domains, so any splitting that it causes is left out.", "Scattering by magnons is left out.", "The remaining notes are on the crystal's structure and ground state.", "In our tests on oxides, the gap in r²SCAN with a U missed measured ones by 0.5 eV on average, and was about as often too wide as too narrow.", "r²SCAN+U can choose the wrong magnetic order, or give one to a crystal that really has none."], "caution": "Some of these results are doubtful; see the notes after them.", "values": {"lines_allowed_by_symmetry": 18, "strongest_line_cm-1": null, "strongest_line_percent_of_area": null, "strongest_line_efficiency_1e-9_per_cm_per_sr": null, "total_efficiency_1e-9_per_cm_per_sr": null, "lines": [{"frequency_cm-1": 138, "symmetry": "Bg", "area_percent_of_strongest": null, "kinetic_energy_and_motion": "Mn 95%"}, {"frequency_cm-1": 157, "symmetry": "Ag", "area_percent_of_strongest": null, "kinetic_energy_and_motion": "Ga 78%, O 22%"}, {"frequency_cm-1": 220, "symmetry": "Ag", "area_percent_of_strongest": null, "kinetic_energy_and_motion": "Ga 75%, O 24%"}, {"frequency_cm-1": 256, "symmetry": "Bg", "area_percent_of_strongest": null, "kinetic_energy_and_motion": "Mn 62%, Ga 20%, O 18%"}, {"frequency_cm-1": 269, "symmetry": "Ag", "area_percent_of_strongest": null, "kinetic_energy_and_motion": "O 59%, Ga 33%"}, {"frequency_cm-1": 283, "symmetry": "Bg", "area_percent_of_strongest": null, "kinetic_energy_and_motion": "Ga 44%, O 33%, Mn 23%"}, {"frequency_cm-1": 321, "symmetry": "Bg", "area_percent_of_strongest": null, "kinetic_energy_and_motion": "O 77%, Ga 17%; stretches Ga–O"}, {"frequency_cm-1": 377, "symmetry": "Bg", "area_percent_of_strongest": null, "kinetic_energy_and_motion": "O 85%"}, {"frequency_cm-1": 396, "symmetry": "Ag", "area_percent_of_strongest": null, "kinetic_energy_and_motion": "O 94%"}, {"frequency_cm-1": 418, "symmetry": "Ag", "area_percent_of_strongest": null, "kinetic_energy_and_motion": "O 50%, Mn 44%"}, {"frequency_cm-1": 460, "symmetry": "Bg", "area_percent_of_strongest": null, "kinetic_energy_and_motion": "O 100%; stretches Mn–O"}, {"frequency_cm-1": 486, "symmetry": "Ag", "area_percent_of_strongest": null, "kinetic_energy_and_motion": "O 70%, Mn 28%; stretches Mn–O"}, {"frequency_cm-1": 532, "symmetry": "Ag", "area_percent_of_strongest": null, "kinetic_energy_and_motion": "O 99%; stretches Ga–O"}, {"frequency_cm-1": 549, "symmetry": "Bg", "area_percent_of_strongest": null, "kinetic_energy_and_motion": "O 88%; stretches Mn–O"}, {"frequency_cm-1": 618, "symmetry": "Ag", "area_percent_of_strongest": null, "kinetic_energy_and_motion": "O 89%; stretches Mn–O"}, {"frequency_cm-1": 628, "symmetry": "Bg", "area_percent_of_strongest": null, "kinetic_energy_and_motion": "O 98%; stretches Ga–O and Mn–O"}, {"frequency_cm-1": 688, "symmetry": "Ag", "area_percent_of_strongest": null, "kinetic_energy_and_motion": "O 99%; stretches Ga–O and Mn–O"}, {"frequency_cm-1": 766, "symmetry": "Ag", "area_percent_of_strongest": null, "kinetic_energy_and_motion": "O 95%; stretches Ga–O and Mn–O"}], "optical_modes_by_where_symmetry_allows_them": {"Raman": "10Ag + 8Bg", "infrared": "7Au + 11Bu"}, "mean_electronic_permittivity_in_PBEsol": null}, "structure": {"cell": {"a": 9.516, "b": 5.592, "c": 5.311, "beta": 92.54}, "sites": [["Mn", "2a", 0, 0, 0], ["Mn", "4h", 0, 0.2524, 0.5], ["Ga", "4i", 0.2942, 0, 0.9292], ["O", "4i", 0.0907, 0, 0.325], ["O", "4i", 0.3928, 0, 0.6389], ["O", "8j", 0.1319, 0.2274, 0.882]], "relaxed_in": "r²SCAN+U (U = 1.7 eV on Mn)", "starting_structure": "a calculated one from the Alexandria database"}, "ground_state": {"method": "r²SCAN+U", "program": "dft", "energy_above_hull_meV_per_atom": 12, "magnetic_order": "antiferromagnetic"}, "notes_on_the_results": {"notes": ["Those differ slightly, which adds to the error of any difference between the runs, and can by itself fail a check.", "By the unsettled areas, the line of largest area, at 396 cm⁻¹ and of symmetry Ag, has an efficiency of 14405 × 10⁻⁹ per cm and steradian, and 49% of the area of all the lines. Together, they have 29300 × 10⁻⁹ per cm and steradian.", "In the vibration at 396 cm⁻¹, with the largest move of an atom taken as 0.1 Å, the first-order changes of length include 0.00 to +0.04 Å for Ga–O (1.84 to 2.01 Å long, and changing most at 1.94) and −0.01 to +0.05 Å for Mn–O (1.89 to 1.92 Å long, and changing most at 1.91).", "For the three strongest lines by the unsettled areas, the sites with at least 15% of the kinetic energy are: O3 (74%) in the Ag line at 396 cm⁻¹; O1 (79%) in the Ag line at 618 cm⁻¹; O3 (88%) in the Ag line at 688 cm⁻¹. An element's sites are numbered in the structure's order.", "With a least direct gap of only 0.56 eV in PBEsol, the Raman strengths are rough, and in our test a gap of 1.2 eV gave ZnO the wrong strongest line. They grow fast as a gap narrows, so any error in the gap shows in them, and a laser of 2.33 eV that is near the real gap, or above it, gives other strengths, by resonance.", "A separate calculation of its harmonic spectrum, by frozen waves, found no imaginary mode at its own wavevectors."]}, "run_times": {"this_property": ["r²SCAN+U finite-difference Γ-point phonons with their ground state (26 atoms, 60 k-points, spin-polarised): 12 min on 16 vCPUs (AMD EPYC).", "PBEsol single point (26 atoms, 32 k-points, spin-polarised): 26 s on 4 vCPUs (Intel Xeon).", "PBEsol DFPT Raman tensors and χ⁽²⁾ with their ground state (26 atoms, 60 k-points, 144-point k-mesh for the field's response in a reduced basis, spin-polarised): 1.7 h on 32 vCPUs (Intel Xeon).", "PBEsol single point (26 atoms, 32 k-points, spin-polarised): 76 s on 4 vCPUs (Intel Xeon).", "PBEsol single point (26 atoms, 147 k-points, spin-polarised): 2.4 min on 16 vCPUs (Intel Xeon).", "PBEsol single point with band energies, 3 runs (26 atoms, 147 k-points, spin-polarised): from 2.5 min (bands at 15 k-points) to 3.0 min (bands at 244 k-points) on 16 vCPUs (Intel Xeon), summing to 8.2 min.", "Together these used 60 vCPU-hours."]}}